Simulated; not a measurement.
{"formula": "CdZn4Te4Se", "space_group": "Imm2", "property": "a calculation that gave no result", "of": {"calculation": "a switching path"}, "method": {"name": "a switching path, for the crystal as relaxed in r²SCAN+rVV10", "program": "The DFT code for the ground state"}, "notes": ["The remaining notes are on the crystal's structure and ground state.", "The gap in r²SCAN+rVV10 is typically 20 to 30% too narrow, by our tests.", "With spin–orbit coupling a gap in r²SCAN+rVV10 is usually too narrow, so it needn't be nearer the real one than the gap without."], "structure": {"cell": {"a": 4.304, "b": 21.417, "c": 6.097}, "sites": [["Cd", "2a", 0, 0, 0], ["Zn", "4d", 0, 0.2029, 0.0334], ["Zn", "4d", 0, 0.4032, 0.0313], ["Te", "4d", 0, 0.1029, 0.2845], ["Te", "4d", 0, 0.3027, 0.2844], ["Se", "2b", 0, 0.5, 0.2459]], "relaxed_in": "r²SCAN+rVV10", "starting_structure": "a calculated one, made by putting other elements into a structure from the Materials Project or the Crystallography Open Database and relaxing it with the learned potential PET-OMat"}, "ground_state": {"method": "r²SCAN+rVV10", "program": "dft", "energy_above_hull_meV_per_atom": 13, "magnetic_order": "none"}, "notes_on_the_results": {"notes": ["The polarisation would be the change from a reference, a non-polar structure halfway to the reversed crystal, and each one that DFT was given couldn't be relaxed, or changed too far as it relaxed. The search found only far references, which take a large shear, or a shift of over 1.2 Å for some atom or 0.56 Å as a root mean square. A real crystal may well not switch by so long a route. Of four far references that were found, DFT was given only the one that a learned potential, PET-OMat, chose after relaxing each itself. No value here is the potential's."]}, "run_times": {"this_calculation": ["The learned potential PET-OMat, screening of polarisation-switching paths (10 atoms, 4 paths): 29 s on 4 vCPUs (Intel Xeon).", "r²SCAN+rVV10 relaxation, 3 runs (10 atoms): from 32 s (280 k-points, 5 steps) to 42 s (135 k-points, 8 steps) on 16 vCPUs (AMD EPYC), summing to 1.8 min.", "Together these used 31 vCPU-minutes."]}}